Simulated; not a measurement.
{"property": "core-level binding energies and their shifts (XPS)", "surface": "4H-SiC(0001), with one OH on each top Si atom", "species": "Hf(NMe2)4 (tetrakis(dimethylamido)hafnium), after a reaction on the surface. It has become C8H25HfN4 (with H from the slab, bonded to the surface's O). Within the slab 1 O–H bond opened.", "structure_from": "r²SCAN+rVV10 in our DFT code relaxed it, after a search with a learned potential. That search was for the whole adsorbate and met this product on the way, so other products may lie lower, and the barrier to it wasn't calculated. In that functional it lies at -1.67 eV from the clean slab and the free adsorbate.", "series": ["Core levels of the products of the adsorption of compounds of Hf on 4H-SiC(0001), with one OH on each top Si atom, changing the ligands", "Core levels of the products of the adsorption of the compounds M(NMe2)4 on 4H-SiC(0001), with one OH on each top Si atom, changing the central atom M", "Core levels of the products of the adsorption of Hf(NMe2)4 on hydroxylated (0001) faces of semiconductors, changing the compound"], "slab": "The slab was cut from the bulk crystal, with 4 bilayers and an H-capped back. The lowest bilayer and its H are held. The best arrangements from annealing with the learned potential PET-MAD-S were at most 0.01 eV lower in DFT. Here its cell has 56 C, 48 Si, 48 H, 12 O, Hf and 4 N in all, on 0.98 nm², which makes 1.02 of the added species per nm². The full, ordered layer is an idealised ending. It ends on a hexagonally stacked bilayer, which is one of this polytype's two sorts of terrace.", "definition": "A binding energy is the energy that takes one electron out of that atom's core shell, with the other electrons relaxed and the nuclei held, as in the main line of an X-ray photoelectron spectrum (XPS). It counts from the clean face's vacuum level, with the substrate's own lines held where they are on the clean face, as spectra are aligned in practice. A measured spectrum counts from the sample's Fermi level, and so lies several eV lower, so it's the distances between the lines here, the substrate's included, that compare with one. A shift is this line less the other, so that a positive one is a higher binding energy. Its initial-state part is the change in the depth of the shell's Kohn–Sham level without a hole, and its final-state part is the rest, which is negative where the hole is better screened. Satellites, multiplets and vibrations are left out.", "method": "Plane-wave PAW DFT in VASP 6.6.1, in r²SCAN, HSE06 and PBEsol, all on that one structure, with a cutoff of 450 eV, real-space projectors, Gaussian smearing of 0.05 eV, the Γ point, and the Coulomb kernel cut off across the vacuum. The PAW files are C, Si_GW, H, O, Hf_sv_GW and N_GW. Each energy is the difference of two self-consistent total energies, with and without the hole (ΔSCF). The hole is spherical and has no spin, and the rest of the core is frozen. The runs have no spin. The electron leaves the slab. Our own classical correction turns the thin slab, with a hole in every cell, into a thick solid with one hole. It treats the hole as a charge in a layered dielectric (after Komsa and Pasquarello, Phys. Rev. Lett. 110, 095505, 2013), whose permittivity is the slab's own answer to a field in r²SCAN. With a hole the bands' fillings are held, with few or no empty bands, so VASP's warnings of too few bands and of their order are expected. The energy is minimised until a step gains under 3 meV, or for at most 16 steps (twice, if those still gain over 30), in PBEsol from the ground state's orbitals, and then in each other functional from the last one's. That aims at the state which grows out of the ground state, though where the hole pulls an empty level down, electrons can drift into it. Charges are Bader's, from critic2, and count the hole's own. They're only a rough guide to a shift, since a hole makes its atom's basin swell, and the border between two atoms of one element moves easily. So a species' gain of Bader electrons overstates what the hole draws from the slab, most of all where its atom is bonded to the surface. A bond here is a distance within about 0.4 Å of the sum of two covalent radii.", "scale": "The calculation gives only differences, so each functional is made to match one measured line of each element, which no shift depends on: Hf 4f7/2 at 14.2 eV from the Fermi level in hafnium (as given by the X-Ray Data Booklet), with HSE06 made to match r²SCAN on HfCl4 gas instead; N 1s at 405.52 eV in NH3 gas (as given by Jana and Herbert, 2023); C 1s at 290.84 eV in CH4 gas (as given by Wang and Chong, 2025); O 1s at 539.9 eV in H2O gas (as given by Ozaki et al., 2016); Si 2p3/2 at 107.1 eV in SiH4 gas (our estimate from the 107.3 eV that Ozaki et al., 2016 give for Si 2p, which we take for the doublet's centre). ", "known_errors": "Our lab check was on bare and ended faces of Si, Ge, diamond and SiC, small organic molecules on Si and Ge, and bare III–V faces. r²SCAN missed 31 measured shifts between two lines of one element in one sample by 0.12 eV on average, or 25% of their mean size (HSE06 by 0.12 eV and PBEsol by 0.14 eV), and by 0.6 at most, and had the right sign in 24 of the 25 of 0.2 eV or more. It missed 6 distances between lines of unlike elements by 0.17 eV on average, or 0.06% (HSE06 by 0.16 eV and PBEsol by 0.24 eV), and by 0.3 at most. In a change of those from one species or surface to another it missed by 0.23 eV, or 25% of the changes' mean size. That met our own marks. It had no case like this one, with such a species on this sort of substrate, so these values' errors may be larger. A transition metal's own line in a compound is less sure: r²SCAN missed 6 measured shifts of Ti, Cr, Fe and Co between gases by 0.45 eV on average, or 18% (HSE06 by 0.30 eV). The scale of Hf is set in a metallic crystal, and carries over to other materials less well. On such scales r²SCAN's binding energies of gases were off from measurements by -0.1 to +0.1 eV for Sn, -1.2 to -0.3 eV for Ti, -1.1 to -0.3 eV for Cr, +0.3 to +0.4 eV for Fe and +0.2 to +0.9 eV for Co (at most 0.3%), and no other element was tested. A distance between such a line and another element's has that error too, and shifts between like compounds should be surer. On the molecules by which we chose the PAW files, r²SCAN's shifts differed on average from those of all-electron PySCF, whose whole core relaxes, by 0.04 eV for Hf (2%; 3 molecules; 0.25 eV in the final-state part alone), 0.04 eV for N (1%; 8 molecules; 0.02 eV in the final-state part alone), 0.05 eV for C (1%; 10 molecules; 0.03 eV in the final-state part alone), 0.03 eV for O (2%; 8 molecules; 0.05 eV in the final-state part alone) and 0.18 eV for Si (7%; 6 molecules; 0.11 eV in the final-state part alone). In tests on a few insulators and semiconductors, a line moved by 0.03 eV on average and 0.16 at most with the holes twice as far apart, at the same coverage (21 holes, in PBEsol); by 0.03 eV on average and 0.10 at most with a thicker slab (9 holes, in PBEsol); by 0.01 eV on average and 0.08 at most with a finer k-mesh (15 holes, in PBEsol); by 0.03 eV on average and 0.13 at most with a cutoff of 600 eV and exact projectors (9 holes, in r²SCAN). Between our thin slabs of one compound, the distance of the substrate's own lines from each other varies by up to about 0.4 eV (0.7 in SrTiO₃). No shift of a surface species from a free molecule was checked against measurements, and such a one also has the error of the face's vacuum level. The lines are for this coverage, and include the field of the species in the other cells. In three PBEsol tests outside metals, a quarter of the coverage moved a line by 0.14 to 0.37 eV, or 14 to 27% of the species' change to the vacuum level. A line also depends on its structure: bonds 0.02 Å shorter moved one molecule's Hf 4f by 0.22 eV.", "substrate": {"about": "Its own lines are of a hole on one atom near the clean slab's middle, which is only 6 Å under its outermost atoms, moved by their initial-state shifts to the mean of that element's atoms there.", "binding_energy_eV": {"Si 2p3/2": {"r²SCAN": 105.33, "HSE06": 105.47, "PBEsol": 105.29}, "C 1s": {"r²SCAN": 287.65, "HSE06": 287.85, "PBEsol": 287.87}}, "electronic_permittivity_in_the_slab's_middle_in_r²SCAN": 6.5, "change_of_the_vacuum_level_from_the_clean_face's_in_r²SCAN_eV": -0.68}, "lines": [{"line": "Hf 4f7/2", "atom": "Hf1", "which_is": "Hf in C8H25HfN4, bonded to 4 N, and to O of the surface", "atoms_like_it_with_itself": 1, "bond_lengths_ang": {"N": [2.06, 2.08, 2.11, 2.28], "surface O": [2.15]}, "height_over_the_clean_face's_outermost_heavy_atom_ang": 2.3, "binding_energy_eV": {"r²SCAN": 20.83, "HSE06": 20.87, "PBEsol": 20.48}, "shifts": [{"from": "free Hf(NMe2)4's Hf bonded to 4 N", "eV": {"r²SCAN": 0.63, "HSE06": 0.68, "PBEsol": 0.56}, "initial-state_part_in_r²SCAN_eV": 1.66, "final-state_part_in_r²SCAN_eV": -1.03}], "in_r²SCAN": {"bader_charge_without_and_with_the_hole_e": [2.44, 2.44], "species'_gain_of_bader_electrons_with_the_hole": 0.2, "correction_for_the_hole's_images_already_included_eV": 4.08}}, {"line": "N 1s", "atom": "N2", "which_is": "N in C8H25HfN4, bonded to H, 2 C and Hf", "atoms_like_it_with_itself": 1, "bond_lengths_ang": {"H": [1.02], "C": [1.47, 1.48], "Hf": [2.28]}, "hydrogen_bonds": ["donated to O, 2.22 Å from the H", "donated to O, 2.04 Å from the H"], "height_over_the_clean_face's_outermost_heavy_atom_ang": 2.2, "binding_energy_eV": {"r²SCAN": 404.96, "HSE06": 405.08, "PBEsol": 405.0}, "shifts": [{"from": "free Hf(NMe2)4's N bonded to 2 C and Hf", "eV": {"r²SCAN": 2.0, "HSE06": 2.08, "PBEsol": 1.87}, "initial-state_part_in_r²SCAN_eV": 2.55, "final-state_part_in_r²SCAN_eV": -0.55}], "in_r²SCAN": {"bader_charge_without_and_with_the_hole_e": [-1.26, -1.26], "species'_gain_of_bader_electrons_with_the_hole": 0.1, "correction_for_the_hole's_images_already_included_eV": 4.01}}, {"line": "C 1s", "atom": "C3", "which_is": "C in C8H25HfN4, bonded to 3 H and N", "atoms_like_it_with_itself": 8, "bond_lengths_ang": {"H": [1.09, 1.1, 1.1], "N": [1.45]}, "height_over_the_clean_face's_outermost_heavy_atom_ang": 2.6, "binding_energy_eV": {"r²SCAN": 290.49, "HSE06": 290.55, "PBEsol": 290.45}, "shifts": [{"from": "the substrate's own line", "eV": {"r²SCAN": 2.84, "HSE06": 2.7, "PBEsol": 2.59}, "initial-state_part_in_r²SCAN_eV": 1.11, "final-state_part_in_r²SCAN_eV": 1.73}, {"from": "free Hf(NMe2)4's C bonded to 3 H and N (the mean of 8 such atoms, at 290.92 eV in r²SCAN, which lie from 290.85 to 290.98)", "eV": {"r²SCAN": -0.42, "HSE06": -0.39, "PBEsol": -0.44}, "initial-state_part_in_r²SCAN_eV": 0.71, "final-state_part_in_r²SCAN_eV": -1.13}], "in_r²SCAN": {"bader_charge_without_and_with_the_hole_e": [0.34, -0.76], "species'_gain_of_bader_electrons_with_the_hole": 0.1, "range_of_the_like_atoms'_initial-state_shifts_from_this_one_eV": [-0.32, 0.5], "correction_for_the_hole's_images_already_included_eV": 4.04}}, {"line": "N 1s", "atom": "N4", "which_is": "N in C8H25HfN4, bonded to 2 C and Hf", "atoms_like_it_with_itself": 1, "bond_lengths_ang": {"C": [1.45, 1.45], "Hf": [2.11]}, "height_over_the_clean_face's_outermost_heavy_atom_ang": 4.4, "binding_energy_eV": {"r²SCAN": 402.29, "HSE06": 402.36, "PBEsol": 402.48}, "shifts": [{"from": "free Hf(NMe2)4's N bonded to 2 C and Hf", "eV": {"r²SCAN": -0.66, "HSE06": -0.64, "PBEsol": -0.65}, "initial-state_part_in_r²SCAN_eV": 0.29, "final-state_part_in_r²SCAN_eV": -0.95}], "in_r²SCAN": {"bader_charge_without_and_with_the_hole_e": [-1.28, -1.2], "species'_gain_of_bader_electrons_with_the_hole": 0.14, "correction_for_the_hole's_images_already_included_eV": 4.28}}, {"line": "N 1s", "atom": "N5", "which_is": "N in C8H25HfN4, bonded to 2 C and Hf", "atoms_like_it_with_itself": 2, "bond_lengths_ang": {"C": [1.46, 1.46], "Hf": [2.08]}, "hydrogen_bonds": ["accepted from O, 1.93 Å from the H"], "height_over_the_clean_face's_outermost_heavy_atom_ang": 2.4, "binding_energy_eV": {"r²SCAN": 402.77, "HSE06": 402.84, "PBEsol": 402.94}, "shifts": [{"from": "free Hf(NMe2)4's N bonded to 2 C and Hf", "eV": {"r²SCAN": -0.18, "HSE06": -0.16, "PBEsol": -0.19}, "initial-state_part_in_r²SCAN_eV": 0.88, "final-state_part_in_r²SCAN_eV": -1.06}], "in_r²SCAN": {"bader_charge_without_and_with_the_hole_e": [-1.27, -1.19], "species'_gain_of_bader_electrons_with_the_hole": 0.14, "range_of_the_like_atoms'_initial-state_shifts_from_this_one_eV": [0.0, 0.25], "correction_for_the_hole's_images_already_included_eV": 4.04}}, {"line": "O 1s", "atom": "O6", "which_is": "surface O bonded to Si, and to Hf of the species", "atoms_like_it_with_itself": 1, "bond_lengths_ang": {"Si": [1.63], "species Hf": [2.15]}, "height_over_the_clean_face's_outermost_heavy_atom_ang": 0.1, "binding_energy_eV": {"r²SCAN": 534.72, "HSE06": 534.7, "PBEsol": 534.76}, "in_r²SCAN": {"bader_charge_without_and_with_the_hole_e": [-1.51, -0.88], "correction_for_the_hole's_images_already_included_eV": 3.75}}], "agreement_of_the_functionals": {"shifts_whose_sign_they_agree_on": 6, "shifts_whose_sign_they_disagree_on": 0, "their_mean_span": "0.11 eV, or 10% of the shifts' mean size"}, "clean_face's_top_atoms'_binding_energies_in_r²SCAN_eV": ["O bonded to H and Si, 0.0 Å deep: 536.83", "C bonded to 4 Si, 2.3 Å deep: 287.61"], "structure": {"about": "In Å, with z along the outward normal. The atoms with lines are numbered, and the rest of the species and the slab's nearest atoms follow.", "cell_ang": [[10.652, 0.0, 0.0], [-5.326, 9.225, 0.0], [0.0, 0.0, 27.0]], "atoms": ["Hf1 0.00 0.00 0.00", "N2 -2.25 0.35 -0.04", "C3 1.22 3.02 0.31", "N4 -0.27 0.08 2.10", "N5 0.86 -1.89 0.10", "O6 -0.39 0.20 -2.11", "H -2.50 0.31 -1.03", "C -0.08 1.23 2.95", "C -0.75 -1.01 2.93", "H -1.01 1.50 3.48", "H 0.66 1.03 3.74", "H 0.25 2.10 2.39", "H 0.04 -1.37 3.62", "H -1.09 -1.86 2.35", "H -1.59 -0.69 3.57", "C -2.34 1.77 0.36", "C -3.22 -0.46 0.71", "H -2.05 1.87 1.41", "H -1.68 2.36 -0.28", "H -3.36 2.15 0.22", "H -3.12 -1.51 0.44", "H -4.24 -0.13 0.49", "H -3.03 -0.34 1.78", "C 2.56 1.14 0.74", "N 1.31 1.59 0.14", "H 2.68 0.06 0.67", "H 2.62 1.40 1.81", "H 3.43 1.59 0.23", "H 0.28 3.41 -0.09", "H 1.30 3.31 1.36", "H 2.04 3.52 -0.22", "C 2.16 -2.34 0.58", "C -0.11 -2.95 0.37", "H 2.97 -1.71 0.20", "H 2.21 -2.34 1.68", "H 2.36 -3.36 0.23", "H -1.14 -2.61 0.19", "H 0.05 -3.81 -0.29", "H -0.05 -3.28 1.41", "Si -0.51 0.22 -3.73", "H 1.77 1.61 -1.55", "H 1.57 -1.73 -1.68", "H 1.37 4.49 -1.89", "O -3.32 1.70 -2.27", "H -1.42 -2.54 -1.96", "O -3.17 -1.42 -2.26", "H -4.21 1.39 -2.00", "O -0.48 3.46 -2.25", "H -1.28 3.93 -1.93", "O -0.56 -2.84 -2.31", "H 4.05 0.78 -1.95", "H -3.89 4.28 -1.89", "O 2.21 4.80 -2.27", "H 4.08 -2.31 -1.91", "H -4.00 -1.82 -1.93", "O 2.32 -1.42 -2.25", "H -6.56 3.75 -1.89", "O 2.43 1.75 -2.28", "O -3.10 4.72 -2.26", "C 1.24 0.21 -4.47", "O -5.75 3.40 -2.28", "C -1.42 -1.29 -4.49", "C -1.42 1.75 -4.44"]}, "run_times": ["the ground state of a slab in VASP, in PBEsol and then r²SCAN and then HSE06, with its answer to a field (169 atoms): 2,102 s on 16 vCPUs (AMD EPYC).", "a core hole of a slab in VASP, in PBEsol and then r²SCAN and then HSE06, 6 runs (169 atoms): 661 to 1,182 s each on 16 vCPUs (AMD EPYC, Intel Xeon)."]}